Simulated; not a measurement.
{"molecule": "W(CO)2(N2)", "what": "How dicarbonyl(dinitrogen)tungsten ionises, takes up an electron and breaks into ions, in the gas", "formula": "C2N2O2W", "ligands": {"CO": "carbonyl", "N2": "dinitrogen"}, "about": "Each species is calculated as one molecule in vacuum, in its lowest form found. Molecules are chosen to fill series, and some have never been made.", "series": ["The ions of M(CO)2(N2), in the gas", "The ions of W(CO)2L (L neutral), in the gas", "The ions of W(CO)ₙ(N2), in the gas", "Ions by the loss of CO from M(CO)2(N2), in the gas", "Ions by the loss of CO from W(CO)2L (L neutral), in the gas", "Ions by the loss of CO from W(CO)ₙ(N2), in the gas", "Ions by the loss of N2 from M(CO)2(N2), in the gas", "Ions by the loss of L from W(CO)2L (L neutral), in the gas", "Ions by the loss of N2 from W(CO)ₙ(N2), in the gas"], "method": {"program": "PySCF 2.15.1, with density fitting. Our own code converges most of its orbitals, by direct minimisation, moves the atoms, and does some of its sums in a faster order.", "structures": "Relaxed in ωB97X-D3(BJ) and def2-TZVP (def2-SVP on C and H past 12 atoms), with core potentials beyond Kr, and with diffuse s and p functions for an anion. Differences of its forces gave the harmonic vibrations. Hirshfeld's charges and spins rest on spherical, spin-restricted Hartree–Fock atoms in their ground configurations, with fractional fillings.", "search": "A neutral's shapes, conformers and spins were searched with the learned potential OrbMol-v2, and then with DFT. Each ion was relaxed in its likely spins, first in def2-SVP, from the neutral's structure, from forms that the potential proposed and, with up to 8 atoms, from stretched and bent ones. It's the lowest form that any start reached, even if its bonds changed. Other isomers weren't searched for, and may lie lower.", "energies": "Differences of single points on those structures, with all electrons and scalar relativity (X2C), in x2c-TZVPPall with diffuse s, p and d functions (on H, x2c-TZVPall with a diffuse s). Each electronic state is the lowest found in ωB97X-D3(BJ), and the other methods start from it. Open shells are unrestricted, and so is a singlet where that was found to lower it. The main method is ωB97M-V, whose VV10 term is added after convergence, and B2GP-PLYP is a double hybrid. Each species has the spin that is lowest in ωB97M-V, unless all three other functionals put another lower. PBE0, and r²SCAN more so, tend to spread a hole or an extra electron too widely, which makes such ions too stable. An anion counts only if it holds its electron, in ωB97M-V and at its own structure, since the energy of one that doesn't depends on the basis.", "CCSD(T)": "On BHandHLYP's determinant of the same state, in x2c-QZVPPall with diffuse s to f functions (on H, x2c-TZVPPall with diffuse s and p). The empty orbitals are cut to the natural ones with fillings over about 10⁻⁴, and MP2 adds the rest. The valence is correlated, with the outer core of groups 1 to 12 and the filled d shell of groups 13 and 14. It isn't extrapolated to a complete basis.", "shared_terms": "Every method's value includes the same spin–orbit shift, from two-component X2C with Boettger's screening, in a split-valence basis, with 30% exact and 70% non-collinear Slater exchange, whose spin part is scaled where a transition metal's spin would otherwise change. In tests that scaling itself lowered a state by up to 0.14 eV (2% of an ionisation energy), and which states had it isn't recorded. The shift can also miss much of a degenerate level's lowering, which matters most in small radicals of heavy metals. Adiabatic values and thresholds are for 0 K, with the same unscaled zero-point energies. Vertical ones have none. An affinity is positive where the anion lies below the neutral.", "neutrals_whose_search_was_refined_in_PBE0-D3(BJ)_in_dft": ["CO", "W(CO)2", "N2"]}, "checks_against_measurements": ["On 24 measured vertical ionisation energies of transition metals' compounds (d⁰ and d¹⁰ halides and oxides, metallocenes and two carbonyls), ωB97M-V is off by a mean of 0.22 eV (2.3%), which passes the limit of 5% that was set beforehand, as do its trends. It had no case like this one, so this counts as unchecked.", "On 23 measured adiabatic ionisation energies of transition metals' compounds (small oxides, carbonyls, Cp compounds and three monofluorides), ωB97M-V is off by a mean of 0.22 eV (2.9%), which passes the limit of 5% that was set beforehand, as do its trends. It had no case like this one, so this counts as unchecked.", "On 36 measured adiabatic electron affinities of transition metals' compounds (mostly oxides and carbonyls, with only two halides), ωB97M-V is off by a mean of 0.20 eV (9.8%), which passes the limit of 12% that was set beforehand, as do its trends. It had no case like this one, so this counts as unchecked.", "On 14 measured vertical detachment energies (two thirds of them of metal halides' closed-shell anions), ωB97M-V is off by a mean of 0.13 eV (2.7%), but that is too few to judge. It gave no value for 1 more. Its mean signed error is -2.0%, and its largest is 0.22 eV. Its differences between related molecules are 17% off, and 5 of the 5 that are clearly not zero have the right sign. The other methods' mean errors are PBE0-D3(BJ) 11.1% on 14, r²SCAN-D4 15.0% on 14, B2GP-PLYP-D3(BJ) 5.4% on 14, CCSD(T) 1.2% on 14.", "On 16 measured thresholds of dissociative ionisation (of halomethanes, three hydrides and three carbonyls), ωB97M-V is off by a mean of 0.25 eV (2.1%), which passes the limit of 3% that was set beforehand, as do its trends. It had no case like this one, so this counts as unchecked.", "Vertical affinities and the other thresholds have no check of their own."], "check_of_the_search": "120 of these molecules, of up to 25 atoms, were drawn at random and calculated again from other starts, with twice the search. Of 63 main-group ones, 59 kept their ionisation energies and adiabatic affinity within 0.05 eV (about 0.5% of an ionisation energy), and in 1 a value changed by over 0.2 eV or only one search found the ion. Of 57 with a transition metal, 54 kept their ionisation energies and adiabatic affinity within 0.05 eV (about 0.5% of an ionisation energy), and in none a value changed by over 0.2 eV or only one search found the ion.", "check_in_a_second_code": "Psi4 1.11 repeated ωB97M-V's single points for 56 small molecules drawn at random, from its own first guess and with no search for the electronic state. Of 99 adiabatic ionisation energies and affinities, 88 agree within 0.02 eV (about 0.2% of an ionisation energy, or 1% of an affinity), and 9 differ by over 0.1 eV. In 8 of those Psi4's total energies are the higher, as they would be if it stopped in a higher state. The median difference is 0.3 meV. ", "doubts": ["Some of these results are doubtful; see the notes after them."], "ionisation": {"vertical_ionisation_energy": {"eV": {"ωB97M-V": 7.47, "PBE0-D3(BJ)": 7.76, "r²SCAN-D4": 7.83, "B2GP-PLYP-D3(BJ)": 7.89, "CCSD(T)": 7.75}, "agreement": "They agree on its sign, and span 0.42 eV (6% of ωB97M-V's).", "of_which_eV": {"spin–orbit": -0.05}}, "adiabatic_ionisation_energy": {"eV": {"ωB97M-V": 7.19, "PBE0-D3(BJ)": 7.7, "r²SCAN-D4": 7.93, "B2GP-PLYP-D3(BJ)": 7.9, "CCSD(T)": 7.6}, "agreement": "They agree on its sign, and span 0.74 eV (10% of ωB97M-V's).", "of_which_eV": {"zero-point": -0.04, "spin–orbit": 0.09}}, "the_ion's_relaxation_from_the_neutral's_structure_in_ωB97M-V_eV": -0.37, "the_orbital_that_is_emptied_in_ωB97M-V": {"percent_on": {"W 5d": 71, "N 2p": 12, "O 2p": 10, "C 2p": 6}, "rms_radius_Å": 1.8, "without_that_electron_it_is_a": "doublet"}}, "attachment": {"vertical_electron_affinity": {"eV": {"ωB97M-V": 1.52, "PBE0-D3(BJ)": 1.71, "r²SCAN-D4": 1.81, "B2GP-PLYP-D3(BJ)": 1.68, "CCSD(T)": 1.71}, "agreement": "They agree on its sign, and span 0.29 eV (19% of ωB97M-V's).", "of_which_eV": {"spin–orbit": 0.04}}, "adiabatic_electron_affinity": {"eV": {"ωB97M-V": 1.57, "PBE0-D3(BJ)": 1.78, "r²SCAN-D4": 1.89, "B2GP-PLYP-D3(BJ)": 1.79, "CCSD(T)": 1.82}, "agreement": "They agree on its sign, and span 0.32 eV (20% of ωB97M-V's).", "of_which_eV": {"zero-point": 0.01, "spin–orbit": 0.04}}, "anion's_vertical_detachment_energy": {"eV": {"ωB97M-V": 1.63, "PBE0-D3(BJ)": 1.83, "r²SCAN-D4": 1.92, "B2GP-PLYP-D3(BJ)": 1.8, "CCSD(T)": 1.81}, "agreement": "They agree on its sign, and span 0.29 eV (18% of ωB97M-V's).", "of_which_eV": {"spin–orbit": 0.04}}, "the_ion's_relaxation_from_the_neutral's_structure_in_ωB97M-V_eV": -0.05, "the_extra_electron's_orbital_in_the_relaxed_anion_in_ωB97M-V": {"percent_on": {"W 6s": 47, "W 5d": 8, "C 2s": 7, "C 2p": 6, "beyond the free atoms' filled and partly filled shells": 26}, "rms_radius_Å": 2.1, "without_that_electron_it_is_a": "singlet"}}, "breaking": {"a_threshold_is": "The least energy that an electron has to bring, for two parts at rest in their lowest forms. An ion can appear later than that, since no barrier or rate of breaking is calculated, and attachment happens only at the molecule's resonances, which aren't calculated either. A negative threshold means that the step gives out energy. To break a bond into neutrals or an ion pair, an electron usually has to excite the molecule first, which can take several eV more than the energy given. Only the breaks that are listed were calculated, and another, such as one within a ligand or the loss of H2 or HX, may need less.", "breaks": [{"parts": [{"species": "W(CO)(N2)", "name": "carbonyl(dinitrogen)tungsten", "spins": {"W(CO)(N2)": "quintet", "W(CO)(N2)⁺": "sextet", "W(CO)(N2)⁻": "doublet"}, "in_ωB97M-V_eV": {"adiabatic ionisation energy": 6.35, "adiabatic electron affinity": 1.49}}, {"species": "CO", "name": "carbon monoxide", "spins": {"CO": "singlet", "CO⁺": "doublet"}, "in_ωB97M-V_eV": {"adiabatic ionisation energy": 14.21}, "notes": ["No form of CO⁻ was found that holds its electron and lies less than 1 eV above CO, in ωB97X-D3(BJ) and without zero-point energy."]}], "thresholds": [{"bond dissociation energy at 0 K": "W(CO)2(N2) → W(CO)(N2) + CO", "eV": {"ωB97M-V": 2.48, "PBE0-D3(BJ)": 2.83, "r²SCAN-D4": 2.94, "B2GP-PLYP-D3(BJ)": 3.33, "CCSD(T)": 2.69}, "agreement": "They agree on its sign, and span 0.85 eV (34% of ωB97M-V's).", "of_which_eV": {"zero-point": -0.13, "spin–orbit": 0.13}}, {"dissociative ionisation": "e⁻ + W(CO)2(N2) → W(CO)(N2)⁺ + CO + 2 e⁻", "eV": {"ωB97M-V": 8.82, "PBE0-D3(BJ)": 9.66, "r²SCAN-D4": 10.0, "B2GP-PLYP-D3(BJ)": 9.82, "CCSD(T)": 9.16}, "agreement": "They agree on its sign, and span 1.18 eV (13% of ωB97M-V's).", "of_which_eV": {"zero-point": -0.13, "spin–orbit": 0.17}, "dissociation_energy_of_W(CO)2(N2)⁺_into_these_in_ωB97M-V_eV": 1.63}, {"dissociative ionisation": "e⁻ + W(CO)2(N2) → W(CO)(N2) + CO⁺ + 2 e⁻", "eV": {"ωB97M-V": 16.69, "PBE0-D3(BJ)": 16.81, "r²SCAN-D4": 16.77, "B2GP-PLYP-D3(BJ)": 17.35, "CCSD(T)": 16.69}, "agreement": "They agree on its sign, and span 0.66 eV (4% of ωB97M-V's).", "of_which_eV": {"zero-point": -0.13, "spin–orbit": 0.13}, "dissociation_energy_of_W(CO)2(N2)⁺_into_these_in_ωB97M-V_eV": 9.5}, {"dissociative attachment": "e⁻ + W(CO)2(N2) → W(CO)(N2)⁻ + CO", "eV": {"ωB97M-V": 0.99, "PBE0-D3(BJ)": 1.28, "r²SCAN-D4": 1.28, "B2GP-PLYP-D3(BJ)": 1.33, "CCSD(T)": 0.86}, "agreement": "They agree on its sign, and span 0.47 eV (47% of ωB97M-V's).", "of_which_eV": {"zero-point": -0.13, "spin–orbit": 0.01}, "dissociation_energy_of_W(CO)2(N2)⁻_into_these_in_ωB97M-V_eV": 2.56}, {"ion pair": "e⁻ + W(CO)2(N2) → W(CO)(N2)⁻ + CO⁺ + e⁻", "eV": {"ωB97M-V": 15.2, "PBE0-D3(BJ)": 15.26, "r²SCAN-D4": 15.11, "B2GP-PLYP-D3(BJ)": 15.36, "CCSD(T)": 14.86}, "agreement": "They agree on its sign, and span 0.50 eV (3% of ωB97M-V's).", "of_which_eV": {"zero-point": -0.13, "spin–orbit": 0.01}}]}, {"parts": [{"species": "W(CO)2", "name": "dicarbonyltungsten", "spins": {"W(CO)2": "triplet", "W(CO)2⁺": "quartet", "W(CO)2⁻": "doublet"}, "in_ωB97M-V_eV": {"adiabatic ionisation energy": 7.09, "adiabatic electron affinity": 1.56}}, {"species": "N2", "name": "nitrogen", "spins": {"N2": "singlet", "N2⁺": "doublet"}, "in_ωB97M-V_eV": {"adiabatic ionisation energy": 15.95}, "notes": ["No form of N2⁻ was found that holds its electron and lies less than 1 eV above N2, in ωB97X-D3(BJ) and without zero-point energy."]}], "thresholds": [{"bond dissociation energy at 0 K": "W(CO)2(N2) → W(CO)2 + N2", "eV": {"ωB97M-V": 1.18, "PBE0-D3(BJ)": 1.51, "r²SCAN-D4": 1.64, "B2GP-PLYP-D3(BJ)": 1.6, "CCSD(T)": 1.33}, "agreement": "They agree on its sign, and span 0.46 eV (39% of ωB97M-V's).", "of_which_eV": {"zero-point": -0.09, "spin–orbit": 0.06}}, {"dissociative ionisation": "e⁻ + W(CO)2(N2) → W(CO)2⁺ + N2 + 2 e⁻", "eV": {"ωB97M-V": 8.27, "PBE0-D3(BJ)": 8.88, "r²SCAN-D4": 9.14, "B2GP-PLYP-D3(BJ)": 9.08, "CCSD(T)": 8.67}, "agreement": "They agree on its sign, and span 0.87 eV (11% of ωB97M-V's).", "of_which_eV": {"zero-point": -0.1, "spin–orbit": 0.08}, "dissociation_energy_of_W(CO)2(N2)⁺_into_these_in_ωB97M-V_eV": 1.08}, {"dissociative ionisation": "e⁻ + W(CO)2(N2) → W(CO)2 + N2⁺ + 2 e⁻", "eV": {"ωB97M-V": 17.13, "PBE0-D3(BJ)": 17.25, "r²SCAN-D4": 17.2, "B2GP-PLYP-D3(BJ)": 17.17, "CCSD(T)": 16.88}, "agreement": "They agree on its sign, and span 0.37 eV (2% of ωB97M-V's).", "of_which_eV": {"zero-point": -0.1, "spin–orbit": 0.06}, "dissociation_energy_of_W(CO)2(N2)⁺_into_these_in_ωB97M-V_eV": 9.94}, {"dissociative attachment": "e⁻ + W(CO)2(N2) → W(CO)2⁻ + N2", "eV": {"ωB97M-V": -0.38, "PBE0-D3(BJ)": -0.09, "r²SCAN-D4": -0.02, "B2GP-PLYP-D3(BJ)": -0.03, "CCSD(T)": -0.46}, "agreement": "They leave its sign open, as one is within 0.05 eV of zero, and span 0.44 eV (116% of ωB97M-V's).", "of_which_eV": {"zero-point": -0.1, "spin–orbit": 0.03}, "dissociation_energy_of_W(CO)2(N2)⁻_into_these_in_ωB97M-V_eV": 1.19}, {"ion pair": "e⁻ + W(CO)2(N2) → W(CO)2⁻ + N2⁺ + e⁻", "eV": {"ωB97M-V": 15.57, "PBE0-D3(BJ)": 15.65, "r²SCAN-D4": 15.54, "B2GP-PLYP-D3(BJ)": 15.54, "CCSD(T)": 15.08}, "agreement": "They agree on its sign, and span 0.57 eV (4% of ωB97M-V's).", "of_which_eV": {"zero-point": -0.11, "spin–orbit": 0.03}}]}], "notes": ["In ωB97M-V the lowest dissociative ionisation here is e⁻ + W(CO)2(N2) → W(CO)2⁺ + N2 + 2 e⁻, at 8.27 eV. It's the lowest in the other methods too.", "In ωB97M-V the lowest dissociative attachment here is e⁻ + W(CO)2(N2) → W(CO)2⁻ + N2, at -0.38 eV. It's the lowest in the other methods too."]}, "structures": [{"species": "W(CO)2(N2)", "spin": "singlet", "spins_relaxed": ["singlet", "triplet", "quintet"], "electronic_energies_of_other_low_spins_over_this_one_eV": {"triplet": {"ωB97M-V": 0.33, "PBE0-D3(BJ)": 0.43, "r²SCAN-D4": 0.42, "B2GP-PLYP-D3(BJ)": 0.57}}, "starts_relaxed": {"by the learned potential": 54, "by DFT": 15}, "in_ωB97X-D3(BJ)": {"parts": [{"part": "W", "count": 1, "Hirshfeld_charge_e": 0.41}, {"part": "CO", "count": 2, "distances_Å": {"W–C": 1.902}, "Hirshfeld_charge_e": -0.18}, {"part": "N2", "count": 1, "distances_Å": {"W–N": 1.978}, "Hirshfeld_charge_e": -0.05}], "angles_degrees": {"C–W–C": [86], "C–W–N": [91]}, "zero_point_energy_eV": 0.685, "harmonic_wavenumbers_cm⁻¹": "88 91 100 391 397 437 445 524 532 563 581 636 1962 2030 2279", "atoms_Å": "W 0.000 0.000 0.000; C -0.228 -0.164 -1.881; O -0.339 -0.286 -3.029; C 1.860 0.133 -0.374; O 2.990 0.188 -0.627; N 0.138 -1.963 0.198; N 0.198 -3.063 0.332"}}, {"species": "W(CO)2(N2)⁺", "spin": "quartet", "⟨S²⟩_in_ωB97M-V": 3.76, "spins_relaxed": ["doublet", "quartet"], "electronic_energies_of_other_low_spins_over_this_one_eV": {"doublet": {"ωB97M-V": 0.19, "PBE0-D3(BJ)": 0.11, "r²SCAN-D4": 0.03, "B2GP-PLYP-D3(BJ)": 0.03}}, "starts_relaxed": {"by the learned potential": 54, "by DFT": 14}, "in_ωB97X-D3(BJ)": {"parts": [{"part": "W", "count": 1, "Hirshfeld_charge_e": 0.57, "Hirshfeld_spin": 2.58}, {"part": "CO", "count": 1, "distances_Å": {"W–C": 1.986}, "Hirshfeld_charge_e": 0.09, "Hirshfeld_spin": 0.19}, {"part": "CO", "count": 1, "distances_Å": {"W–C": 2.057}, "Hirshfeld_charge_e": 0.12, "Hirshfeld_spin": 0.16}, {"part": "N2", "count": 1, "distances_Å": {"W–N": 2.196}, "Hirshfeld_charge_e": 0.21, "Hirshfeld_spin": 0.08}], "angles_degrees": {"C–W–C": [88], "C–W–N": [95, 177]}, "zero_point_energy_eV": 0.65, "harmonic_wavenumbers_cm⁻¹": "56 72 88 258 264 306 355 392 394 443 464 570 2149 2215 2453", "atoms_Å": "W 0.000 0.000 0.000; C -0.397 1.534 1.197; O -0.618 2.405 1.887; C 1.359 -0.659 1.397; O 2.097 -0.999 2.179; N -1.425 0.617 -1.552; N -2.137 0.931 -2.320"}}, {"species": "W(CO)2(N2)⁻", "spin": "doublet", "⟨S²⟩_in_ωB97M-V": 0.77, "spins_relaxed": ["doublet", "quartet"], "electronic_energies_of_other_low_spins_over_this_one_eV": {"quartet": {"ωB97M-V": 0.31, "PBE0-D3(BJ)": 0.5, "r²SCAN-D4": 0.55, "B2GP-PLYP-D3(BJ)": 0.84}}, "starts_relaxed": {"by the learned potential": 36, "by DFT": 15}, "in_ωB97X-D3(BJ)": {"parts": [{"part": "W", "count": 1, "Hirshfeld_charge_e": -0.16, "Hirshfeld_spin": 0.96}, {"part": "CO", "count": 2, "distances_Å": {"W–C": 1.903}, "Hirshfeld_charge_e": -0.33, "Hirshfeld_spin": 0.01}, {"part": "N2", "count": 1, "distances_Å": {"W–N": 1.97}, "Hirshfeld_charge_e": -0.19, "Hirshfeld_spin": 0.01}], "angles_degrees": {"C–W–C": [83], "C–W–N": [89]}, "zero_point_energy_eV": 0.677, "harmonic_wavenumbers_cm⁻¹": "89 91 100 406 416 452 453 528 540 602 607 658 1853 1928 2196", "atoms_Å": "W 0.000 0.000 0.000; C -0.309 -0.209 -1.866; O -0.490 -0.336 -3.020; C 1.829 -0.005 -0.527; O 2.955 -0.008 -0.862; N 0.089 -1.962 0.156; N 0.112 -3.073 0.288"}}], "notes_on_the_results": {"doubts": ["ωB97M-V is 0.49 eV from CCSD(T) for e⁻ + W(CO)2(N2) → W(CO)2⁻ + N2⁺ + e⁻ (and over 0.35 eV for the adiabatic ionisation energy and 1 more threshold), so the main value is unsure.", "CCSD(T) is unsure, since its triples move it by 1.00 eV for e⁻ + W(CO)2(N2) → W(CO)(N2)⁺ + CO + 2 e⁻ (and over 0.6 eV for the adiabatic ionisation energy and 3 more thresholds).", "The methods disagree on the spin of W(CO)(N2): the triplet is lower in B2GP-PLYP-D3(BJ), by up to 0.25 eV. The relaxed W(CO)(N2) is taken as the quintet in every method.", "In ωB97M-V, W(CO)(N2)⁻ is a mixture of spins (⟨S²⟩ is 1.15, against 0.75 for a pure doublet), and no energy is corrected for that.", "The sextet of W(CO)2⁺ lies too close to its quartet to be sure of its spin.", "In ωB97M-V, W(CO)2⁻ is a mixture of spins (⟨S²⟩ is 1.28, against 0.75 for a pure doublet), and no energy is corrected for that."]}, "run_times": ["search over shapes, conformers and spins, with the learned potential OrbMol-v2, 2 runs (5 to 7 atoms): 23 to 38 s each on 4 vCPUs (AMD EPYC).", "ωB97X-D3(BJ) relaxations of a neutral species, with its vibrations, and its single points in four functionals and with spin–orbit coupling, and its ions at that structure, its Hartree–Fock orbitals and its dipole in small fields, in PySCF (7 atoms): 2,238 s on 8 vCPUs (AMD EPYC).", "CCSD(T) in a quadruple-zeta basis, in PySCF, 18 runs (5 to 7 atoms): 347 to 6,104 s each on 16 vCPUs (AMD EPYC, Intel Xeon).", "search over the ions' shapes, conformers and spins, with the learned potential OrbMol-v2, 3 runs (5 to 7 atoms): 26 to 64 s each on 4 vCPUs (AMD EPYC).", "ωB97X-D3(BJ) relaxations of a cation, with its vibrations, and its single points in four functionals and with spin–orbit coupling, in PySCF (7 atoms): 1,297 s on 8 vCPUs (AMD EPYC).", "ωB97X-D3(BJ) relaxations of an anion, with its vibrations, and its single points in four functionals and with spin–orbit coupling, in PySCF (7 atoms): 1,973 s on 8 vCPUs (Intel Xeon).", "ωB97X-D3(BJ) relaxations of a neutral species, with its vibrations, and its single points in four functionals and with spin–orbit coupling, and its ions at that structure, its Hartree–Fock orbitals and its dipole in small fields, in PySCF, 4 runs (2 to 5 atoms): 21 to 2,357 s each on 4 vCPUs (AMD EPYC).", "ωB97X-D3(BJ) relaxations of a cation, with its vibrations, and its single points in four functionals and with spin–orbit coupling, in PySCF, 4 runs (2 to 5 atoms): 26 to 1,342 s each on 4 vCPUs (AMD EPYC).", "ωB97X-D3(BJ) relaxations of an anion, with its vibrations, and its single points in four functionals and with spin–orbit coupling, in PySCF, 2 runs (5 atoms): 1,804 to 1,850 s each on 4 vCPUs (AMD EPYC).", "CCSD(T) in a quadruple-zeta basis, in PySCF, 4 runs (2 atoms): 7 to 13 s each on 4 vCPUs (AMD EPYC).", "ωB97X-D3(BJ) relaxations of an anion, in PySCF, 2 runs (2 atoms): 14 s each on 4 vCPUs (AMD EPYC).", "a repeat of a neutral's Hartree–Fock orbitals, in PySCF (7 atoms): 13 s on 16 vCPUs (AMD EPYC)."]}